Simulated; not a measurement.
{"formula": "PdPb2", "space_group": "I4/mcm", "property": "orbital make-up of the electronic states", "method": {"name": "r²SCAN, with Löwdin's projections of the states", "program": "our DFT code", "known_error": "In our tests on 61 crystals, our DFT code and VASP agreed within 0.05 eV on a centre and 1 point on a share nine times in ten, but another choice of orbitals often changes a share by 10 to 60% of itself, and typically moves a centre by 0.1 eV, or by 0.3 for an early metal's d and 0.7 for a metal's p."}, "notes": ["Our DFT code projects the states on free atoms' orbitals, made orthogonal by Löwdin's method, and our own script averages over energy, so counts and shares are approximate.", "A shell's centre is the mean energy of the middle 80% of its filled states, over all its element's atoms, and its marks are the means around their 10% and 90% points. Its count includes its share of the bonds, so a formally empty shell has one too.", "Energies are from the Fermi level, and states are counted down to −12 eV, or −17 for Pb 6s and Pb 6p. A shell may have gaps between its marks, so its centre is a mean and needn't be a level. Weight in a distant band can pull a mark far out, and the centre too.", "Densities of states are of both spins, and are converged to about 5%, except beside narrow peaks and in dips. Those at the Fermi level are averaged over about 0.1 eV, so beside a steep edge they take in its tail.", "The rest of the states lies in shells that aren't named, such as most elements' outer s, or in no orbital, as between the atoms. Most metals' empty p shells aren't projected on, so their neighbours' counts and shares take in part of that weight.", "These states are calculated without spin–orbit coupling, which would split Pb 6p."], "structure": {"cell": {"a": 6.928, "c": 5.908}, "sites": [["Pd", "4a", 0, 0, 0.25], ["Pb", "8h", 0.1637, 0.6637, 0]], "relaxed_in": "r²SCAN", "starting_structure": "a measured one from the Crystallography Open Database"}, "values": {"filled_shells": {"Pd 4d": {"electrons_per_atom": 9.4, "centre_eV": -2.95, "lower_mark_eV": -4.2, "upper_mark_eV": -1.6}, "Pb 6s": {"electrons_per_atom": 1.7, "centre_eV": -8.23, "lower_mark_eV": -10.6, "upper_mark_eV": -2.4}, "Pb 6p": {"electrons_per_atom": 2.2, "centre_eV": -2.99, "lower_mark_eV": -8.0, "upper_mark_eV": -0.6}}, "states_at_the_fermi_level_per_eV_per_atom": 0.5, "mean_states_per_eV_per_atom_in_ranges_from_the_fermi_level": {"−1.5 to 0 eV": 0.52, "−0.3 to 0 eV": 0.44, "0 to 0.3 eV": 0.47, "0 to 1.5 eV": 0.41}, "shares_at_the_fermi_level_percent": {"Pb 6p": 60, "Pd 4d": 20, "Pb 6s": 13, "the rest": 7}, "states_at_the_fermi_level_per_eV_per_atom_of_its_element": {"Pd 4d": 0.3, "Pb 6s": 0.099, "Pb 6p": 0.45}}, "ground_state": {"method": "r²SCAN", "program": "our DFT code", "energy_above_hull_meV_per_atom": 0, "magnetic_order": "none"}, "notes_on_the_results": {"notes": ["Within 1.5 eV of the Fermi level the density of states, per eV and atom and averaged over about 0.1 eV, is highest (0.80) at −1.00 eV. It stays above half of that from −1.38 to +0.23 eV. Within 1.5 eV of the Fermi level it is lowest (0.34) at +0.95 eV."]}, "run_times": {"this_property": ["Our DFT code, r²SCAN single point with density of states (6 atoms, 8×8×8 k-mesh, 15×15×15 k-mesh for the density of states): 13 s on 16 vCPUs (AMD EPYC)."]}}